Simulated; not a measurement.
{"formula": "Cs5USe5", "space_group": "C2/m", "property": "refractive index and optical absorption", "method": {"name": "r²SCAN+rVV10 by independent particles, moved to HSE06's gap, without excitons, local fields, phonons or spin–orbit coupling", "program": "dft", "known_error": "We have no test on magnets, and in our tests on 54 other crystals with direct gaps over 1.2 eV, it missed the refractive index measured below the gap by 3% on average."}, "notes": ["In a magnet one shift for all transitions is crude, and those within an ion's own shell, which colour many such crystals, are missing. With uranium, spin–orbit coupling could lower the edge by anything from almost nothing to about 1.2 eV, and no value from this spectrum is corrected for that. If p, d or f levels of uranium form a band edge, spin–orbit coupling mixes them, which can brighten a weak or forbidden transition, though not one that parity forbids, and can shrink the spread between polarisations. r²SCAN+rVV10 misplaces the f levels of uranium, so the transitions from or to them are unreliable.", "Spin–orbit coupling, which is left out, splits a partly filled f shell, and may change the gap and this spectrum markedly.", "The onsets share the error of HSE06's gap. We have no test on such magnets, and in our tests on four magnetic dioxides of actinides HSE06 missed the measured gap by 0.3 eV on average.", "The remaining notes are on the crystal's structure and ground state.", "A partly filled 5f shell has several states in r²SCAN, and a calculation can end in one that is up to 0.1 eV per atom above the lowest, with another gap and another ranking of the magnetic orders.", "The ground state's moments on uranium are the spins alone, without the orbital moments that spin–orbit coupling brings. The real moments on uranium, and their order, may be quite different, or they may vanish.", "r²SCAN puts the filled 5f levels of uranium too high and the empty ones too low, so the real gap may be much wider than r²SCAN's.", "With spin–orbit coupling a gap in r²SCAN+rVV10 is usually too narrow, so it needn't be nearer the real one than the gap without.", "r²SCAN+rVV10 can choose the wrong magnetic order, or give one to a crystal that really has none."], "caution": "The crystal's structure or ground state is in some doubt; see the notes after the results.", "structure": {"cell": {"a": 17.779, "b": 5.902, "c": 9.199, "beta": 116.74}, "sites": [["Cs", "2a", 0, 0, 0], ["Cs", "4i", 0.2913, 0, 0.2428], ["Cs", "4i", 0.3433, 0, 0.7364], ["U", "2c", 0, 0, 0.5], ["Se", "2d", 0, 0.5, 0.5], ["Se", "4i", 0.1332, 0, 0.4217], ["Se", "4i", 0.1239, 0, 0.8172]], "relaxed_in": "r²SCAN+rVV10", "starting_structure": "a calculated one from the Alexandria database"}, "values": {"refractive_index_at_long_wavelengths": 2.24, "electronic_permittivity": 5.01, "refractive_index_at_589_nm": 2.58, "refractive_index_at_589_nm_by_polarisation": {"along c": 2.32, "at 31° from b": 2.73, "at 39° from a": 2.73}, "birefringence_at_long_wavelengths": 0.102, "birefringence_at_589_nm": 0.412, "abbe_number": null, "onset_of_direct_absorption_at_1_per_μm_eV": 1.83, "onset_above_band_gap_eV": 0.04, "onset_of_direct_absorption_at_10_per_μm_eV": 1.98, "direct_absorption_at_589_nm_per_μm": 13, "efficiency_of_an_ideal_solar_cell_0.5_μm_thick_by_direct_absorption_percent": 25.9}, "ground_state": {"method": "r²SCAN+rVV10", "program": "dft", "energy_above_hull_meV_per_atom": 65, "magnetic_order": "antiferromagnetic"}, "notes_on_the_results": {"notes": ["Every transition is moved up by 0.62 eV, which makes the least direct gap 1.81 eV, as in HSE06. That is also its band gap, to within 0.02 eV.", "The transition across r²SCAN+rVV10's least direct gap is forbidden or nearly so: its Kane energy 2|p|²/m is under 0.01 eV. The first transition at that point whose mean Kane energy is 1 eV or more lies 2.17 eV higher.", "Some polarisation reaches 1 per μm at 1.81 eV, and at 1.97 eV all of them do, a spread of 0.16 eV. The first polarisation lies at 19° from c and the last at 6° from a, 78° apart.", "Up to 9 eV, the mean ε₂, smoothed by 0.1 eV, has peaks of 2.6 at 2.1 eV, 4.3 at 5.3 eV and 4.6 at 6.2 eV.", "Light of 589 nm lies above the direct gap, so the index there is the real part of a complex one, which we haven't tested and which can change fast with the wavelength. The mean index doesn't rise from 656 nm to 486, where it is 2.72 and 2.40, so it has no Abbe number.", "Sunlight (AM1.5G) offers 19.9 mA/cm² above the band gap of 1.79 eV, of which a film 500 nm thick on a mirror, with no reflection at its front, absorbs 18.9. With only the radiative loss of a perfect absorber with that gap, a film's efficiency would be 25.9%.", "The remaining notes are on the crystal's structure and ground state.", "The crystal's relaxation moved far from the starting structure.", "The ground state's band edges weren't searched for again with spin–orbit coupling, so its gap with that may be too wide."]}, "run_times": {"this_property": ["HSE06 single point with band energies, 2 runs (22 atoms, 8 k-points, bands at 6 k-points, spin-polarised): 19 to 20 min each on 32 vCPUs (Intel Xeon).", "PBEsol+U single point, 2 runs (22 atoms, 8 k-points, spin-polarised): 93 s to 2.8 min each on 4 vCPUs (Intel Xeon).", "PBEsol+U search for the lowest filling of the orbitals (22 atoms, 8 k-points, spin-polarised, light settings): 1.9 min on 16 vCPUs (Intel Xeon).", "r²SCAN+rVV10 single point with independent-particle optics, 2 runs (22 atoms, 60 k-points, spin-polarised): 1.7 min (1 k-point for the optics, 63 empty bands) and 2.2 h (168 empty bands, k·p interpolation between the k-points) on 16 vCPUs.", "Together these used 57 vCPU-hours."]}}